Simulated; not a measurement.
{"material": "amorphous SiO₂/largely crystalline HfO₂ with an oxide layer of Li, at 10.9×10¹⁴ cations/cm²", "family": "thinner and thicker dipole layers between amorphous silica and largely crystalline hafnia", "design": {"dopant": "Li", "codopant": null, "share": 50, "cations": 12}, "added_cations_1e14_per_cm2": {"Li": 10.88}, "method": "Learned potentials made this structure. NEP89 quenched the two films, and PET-MAD relaxed them, and then, with every mass set to 25 u, melted the middle of the stack at 5000 K, held it at 3200 K for 4.5 ps, cooled it to 1400 K in 9 ps and then to 100 K, and relaxed it. r²SCAN at 500 eV (PAW, Γ point, dipole correction) then relaxed it for up to 12 steps, towards 0.12 eV/Å. Atoms tagged 0 stayed where the potentials put them, and those tagged 2 moved as one body. The undoped stacks' and crystalline oxides' values were calculated beforehand in the DFT code, with the same PAW files. A threshold shift is the vacuum step of a blank, which is the same stack with a layer of HfO₂, less this stack's. The blank's layer has as many cations as this one. What HSE06 adds to the blank is taken from a blank with eight. No cell was tested for whether bonds still join the silica to the hafnia.", "check_against_measurements": "At this dose the method failed its check. With La, Al and Y, mean shifts from the blank were 0.37 V off, where predicting no shift gives 0.29, though the three came out in the measured order. From the stack with no layer, which wasn't the check's zero, they were 0.20 V off. The measured values were interpolated or scaled from other doses, and the other elements and quantities are unchecked at this one. No measured shift was compared for Li.", "limits": "There is no silicon channel, gate metal or fixed charge, and the layer was put at the interface by hand. The potentials have no explicit long-range electrostatics. PET-MAD's energies favour large dipoles more than r²SCAN's do, so it probably exaggerates differences between layers. The slab's free faces can set its gap. The melt's height is fixed by an assumed volume for each oxide, which the added thickness mostly repeats.", "note": "This is one small glass. Its step scatters from glass to glass by 0.6 to 1.2 V, depending on the layer, so only the mean of many is a prediction. A state's shares are as the DFT code divides it among the atoms, and another division would give other shares.", "zero_of_the_shifts": "The blank only adds HfO₂ to HfO₂, which should shift nothing, yet its vacuum step lies 0.41 ± 0.05 V from that of the stack with no layer, for an unknown cause. So the zero of these shifts is unsure by about that much, and those from the blank were mostly more negative than the measured ones.", "threshold_shift_of_all_cells_V": {"mean": -1.073, "standard_error": 0.085, "cells": 125, "mean_from_the_stack_with_no_layer": -0.671}, "r2SCAN": {"vacuum_step_hafnia_less_silica_eV": -1.508, "slab_gap_eV": 3.764, "highest_filled_state_shares": {"O": 0.92, "Si": 0.04, "Hf": 0.0, "Li": 0.04}, "lowest_empty_state_shares": {"O": 0.4, "Si": 0.0, "Hf": 0.59, "Li": 0.01}, "threshold_shift_V": 0.439, "largest_force_left_eV_per_angstrom": 0.115, "dopants": {"Li": {"effective_coordination_number": 2.83, "oxygen_bond_angstrom": 1.94, "share_of_its_oxygens_on_Si": 0.44, "share_of_its_oxygens_on_Hf": 0.67}}, "Si_O_Si_bridges": 40, "oxygens_on_one_Si": 16, "O_O_bonds": 0}, "HSE06_on_that_structure": {"vacuum_step_hafnia_less_silica_eV": -1.641, "slab_gap_eV": 4.83}, "structure_from_the_learned_potentials": {"cell_angstrom": [10.5, 10.5, 28.0], "elements": "O O Si O Si O Si O O O O Si O Si O O Si O O O O O O Si O O O O Si O O O Si Si Si O O Si O O Si O Si O O Si Si O O Si O Si Si O Si Si O O O O O O O O O O O Si O O Si Si O O Hf Hf O O O Hf Hf O O O O Hf Hf O Hf O Hf Hf O O O O O O O Hf Hf O O O O O O O O O Hf Hf O O O Hf Hf O O Hf O Hf O O O O Hf O Hf Hf O Hf Hf O O O O O Hf O Hf O O O Li Li Li Li Li Li Li Li Li Li O O Li O Li O O O", "tags": "000011001110110101010000001100001000010110110011101011110100011001001010111221221112122122212111212211112111122112121222212221112221122212121221111111111111111111", "positions_angstrom": [[2.664, 7.051, 7.493], [5.564, 3.476, 7.964], [6.219, 0.589, 6.994], [2.446, 10.055, 8.904], [3.797, 5.481, 12.76], [7.479, 9.89, 10.013], [6.163, 3.412, 6.464], [1.375, 8.033, 5.46], [6.548, 6.851, 15.479], [6.382, 7.542, 10.277], [9.731, 9.189, 12.296], [8.824, 4.387, 7.282], [4.859, 6.293, 11.852], [5.079, 2.827, 11.972], [7.292, 1.156, 8.106], [10.469, 6.591, 11.928], [5.41, 6.345, 5.97], [3.84, 7.286, 9.75], [6.736, 7.254, 5.661], [9.912, 0.077, 9.423], [0.376, 8.959, 7.712], [8.032, 5.595, 7.962], [9.531, 3.603, 8.522], [0.558, 3.048, 8.544], [3.46, 4.846, 8.543], [6.916, 9.828, 6.26], [4.727, 1.255, 12.344], [6.603, 3.204, 12.47], [0.179, 8.973, 6.113], [4.008, 6.889, 5.276], [3.392, 2.081, 8.564], [5.607, 4.732, 5.646], [0.964, 5.924, 13.015], [7.649, 8.38, 6.452], [3.836, 6.4, 8.42], [9.908, 4.815, 6.141], [5.872, 1.86, 5.997], [10.047, 8.97, 15.248], [5.21, 6.528, 7.569], [0.878, 8.596, 10.322], [7.328, 3.52, 13.92], [7.77, 8.082, 8.062], [4.912, 7.617, 10.911], [8.977, 7.654, 10.189], [9.162, 8.438, 5.814], [3.307, 0.58, 7.942], [7.606, 8.331, 9.65], [8.06, 4.959, 14.082], [6.133, 3.537, 15.05], [0.934, 4.253, 6.036], [3.877, 6.291, 14.161], [4.21, 3.451, 8.828], [8.286, 0.694, 9.416], [3.827, 9.711, 13.94], [0.801, 9.674, 9.105], [4.975, 10.131, 12.816], [0.987, 2.714, 5.414], [4.758, 3.252, 10.417], [1.383, 4.032, 7.565], [1.86, 5.415, 5.402], [4.829, 0.07, 7.69], [0.99, 2.944, 10.051], [8.372, 1.908, 10.415], [2.594, 0.757, 6.487], [7.766, 3.491, 6.482], [4.14, 3.869, 12.862], [0.278, 0.039, 5.607], [2.464, 6.873, 5.873], [4.635, 9.059, 11.584], [0.528, 1.597, 7.796], [10.146, 8.057, 11.285], [1.073, 1.298, 6.266], [7.748, 10.417, 18.645], [2.12, 6.394, 18.324], [0.484, 5.24, 18.305], [2.419, 8.782, 22.303], [0.948, 8.784, 20.91], [1.598, 1.682, 15.285], [8.919, 8.793, 20.702], [2.421, 1.78, 22.302], [8.988, 8.748, 18.613], [10.236, 0.133, 19.02], [4.813, 5.31, 16.919], [1.273, 0.033, 22.724], [9.979, 9.192, 16.9], [2.42, 5.278, 22.3], [10.336, 3.531, 21.187], [0.479, 1.825, 12.662], [7.673, 5.283, 22.287], [3.718, 7.03, 22.673], [5.083, 7.032, 21.197], [3.432, 1.954, 18.616], [3.716, 0.031, 22.678], [4.657, 1.868, 16.925], [3.744, 8.008, 16.574], [1.221, 9.249, 15.242], [8.92, 1.782, 20.705], [8.518, 2.46, 14.251], [0.951, 5.28, 20.904], [5.08, 0.032, 21.2], [3.696, 5.287, 18.606], [2.34, 3.701, 18.394], [7.562, 7.529, 18.019], [10.074, 6.962, 19.062], [3.665, 8.786, 20.717], [7.56, 4.862, 17.292], [10.182, 5.384, 16.571], [4.797, 0.249, 19.085], [6.45, 9.923, 13.37], [6.195, 8.783, 20.904], [5.084, 3.531, 21.197], [0.842, 0.405, 16.653], [7.319, 2.047, 17.402], [6.197, 1.78, 20.91], [9.559, 10.412, 14.691], [10.338, 7.032, 21.186], [0.091, 2.662, 14.29], [8.97, 7.035, 22.655], [6.527, 0.03, 22.722], [7.672, 8.783, 22.289], [8.923, 5.284, 20.702], [8.41, 5.976, 15.732], [1.273, 3.532, 22.724], [8.968, 0.035, 22.665], [3.669, 1.779, 20.716], [2.287, 0.543, 17.91], [2.949, 8.087, 14.81], [6.114, 9.368, 16.471], [7.674, 1.781, 22.293], [10.335, 0.035, 21.19], [3.717, 3.527, 22.673], [6.076, 0.396, 17.644], [9.04, 1.732, 18.582], [6.197, 5.283, 20.903], [6.528, 3.535, 22.718], [1.275, 7.029, 22.718], [4.873, 6.974, 19.03], [8.968, 3.534, 22.658], [5.663, 7.472, 17.137], [3.669, 5.278, 20.717], [6.042, 3.64, 17.069], [0.951, 1.783, 20.908], [6.529, 7.034, 22.717], [9.158, 7.695, 14.925], [5.303, 5.488, 15.036], [10.192, 1.862, 10.944], [8.215, 10.165, 12.824], [1.589, 3.36, 11.687], [7.909, 5.768, 19.024], [8.458, 1.175, 15.588], [7.995, 3.592, 9.767], [9.262, 6.819, 8.432], [3.091, 8.212, 18.844], [3.499, 1.485, 15.256], [10.062, 3.497, 19.054], [2.297, 5.471, 12.136], [6.828, 8.685, 14.739], [0.481, 4.495, 13.638], [0.302, 10.476, 13.079], [4.994, 3.532, 18.994], [9.904, 1.767, 16.762], [1.377, 7.025, 14.09]]}, "structure_after_r2SCAN": {"cell_angstrom": [10.5, 10.5, 28.0], "elements": "O O Si O Si O Si O O O O Si O Si O O Si O O O O O O Si O O O O Si O O O Si Si Si O O Si O O Si O Si O O Si Si O O Si O Si Si O Si Si O O O O O O O O O O O Si O O Si Si O O Hf Hf O O O Hf Hf O O O O Hf Hf O Hf O Hf Hf O O O O O O O Hf Hf O O O O O O O O O Hf Hf O O O Hf Hf O O Hf O Hf O O O O Hf O Hf Hf O Hf Hf O O O O O Hf O Hf O O O Li Li Li Li Li Li Li Li Li Li O O Li O Li O O O", "tags": "000011001110110101010000001100001000010110110011101011110100011001001010111221221112122122212111212211112111122112121222212221112221122212121221111111111111111111", "positions_angstrom": [[2.664, 7.051, 7.493], [5.564, 3.476, 7.964], [6.219, 0.589, 6.994], [2.446, 10.055, 8.904], [3.641, 5.585, 12.725], [7.44, 9.918, 10.005], [6.163, 3.412, 6.464], [1.375, 8.033, 5.46], [6.324, 7.117, 15.406], [6.349, 7.581, 10.302], [9.696, 9.274, 12.293], [8.824, 4.387, 7.282], [4.761, 6.334, 11.833], [4.925, 2.919, 11.961], [7.292, 1.156, 8.106], [10.332, 6.651, 11.928], [5.41, 6.345, 5.97], [3.824, 7.325, 9.721], [6.736, 7.254, 5.661], [9.895, 0.087, 9.414], [0.376, 8.959, 7.712], [8.032, 5.595, 7.962], [9.531, 3.603, 8.522], [0.558, 3.048, 8.544], [3.46, 4.846, 8.543], [6.916, 9.828, 6.26], [4.558, 1.35, 12.302], [6.434, 3.321, 12.442], [0.179, 8.973, 6.113], [4.008, 6.889, 5.276], [3.392, 2.081, 8.564], [5.607, 4.732, 5.646], [0.808, 5.995, 13.03], [7.649, 8.38, 6.452], [3.836, 6.4, 8.42], [9.908, 4.815, 6.141], [5.872, 1.86, 5.997], [9.822, 9.184, 15.152], [5.21, 6.528, 7.569], [0.849, 8.622, 10.337], [7.127, 3.725, 13.871], [7.77, 8.082, 8.062], [4.863, 7.666, 10.901], [8.935, 7.716, 10.187], [9.162, 8.438, 5.814], [3.307, 0.58, 7.942], [7.561, 8.362, 9.641], [7.852, 5.177, 13.938], [5.923, 3.82, 14.987], [0.934, 4.253, 6.036], [3.682, 6.456, 14.092], [4.21, 3.451, 8.828], [8.274, 0.704, 9.413], [3.65, 9.819, 13.839], [0.794, 9.68, 9.1], [4.834, 10.234, 12.756], [0.987, 2.714, 5.414], [4.703, 3.315, 10.404], [1.383, 4.032, 7.565], [1.86, 5.415, 5.402], [4.829, 0.07, 7.69], [0.989, 2.936, 10.05], [8.35, 1.911, 10.42], [2.594, 0.757, 6.487], [7.766, 3.491, 6.482], [3.956, 3.962, 12.822], [0.278, 0.039, 5.607], [2.464, 6.873, 5.873], [4.564, 9.117, 11.546], [0.528, 1.597, 7.796], [10.086, 8.126, 11.284], [1.073, 1.298, 6.266], [7.458, 10.724, 18.514], [1.808, 6.717, 18.222], [0.198, 5.533, 18.219], [2.061, 9.102, 22.197], [0.591, 9.105, 20.803], [1.374, 1.822, 15.3], [8.562, 9.113, 20.596], [2.063, 2.1, 22.196], [8.672, 9.047, 18.518], [9.936, 0.43, 18.902], [4.524, 5.613, 16.818], [0.916, 0.354, 22.617], [9.706, 9.404, 16.806], [2.062, 5.598, 22.194], [9.979, 3.852, 21.081], [0.33, 1.93, 12.657], [7.316, 5.604, 22.181], [3.36, 7.351, 22.566], [4.725, 7.353, 21.091], [3.128, 2.264, 18.506], [3.359, 0.351, 22.572], [4.358, 2.174, 16.823], [3.47, 8.266, 16.491], [0.988, 9.436, 15.16], [8.562, 2.103, 20.599], [8.286, 2.661, 14.241], [0.594, 5.601, 20.798], [4.723, 0.352, 21.093], [3.381, 5.608, 18.49], [2.017, 4.011, 18.282], [7.218, 7.855, 18.013], [9.733, 7.248, 18.954], [3.308, 9.106, 20.61], [7.26, 5.192, 17.189], [9.906, 5.637, 16.487], [4.514, 0.578, 18.987], [6.316, 10.091, 13.316], [5.838, 9.104, 20.797], [4.726, 3.852, 21.09], [0.565, 0.592, 16.666], [7.012, 2.379, 17.373], [5.84, 2.101, 20.804], [9.337, 10.623, 14.584], [9.981, 7.353, 21.079], [-0.135, 2.744, 14.274], [8.613, 7.356, 22.549], [6.17, 0.35, 22.615], [7.315, 9.104, 22.182], [8.566, 5.605, 20.596], [8.164, 6.196, 15.589], [0.915, 3.853, 22.617], [8.611, 0.355, 22.559], [3.312, 2.099, 20.61], [2.006, 0.787, 17.915], [2.71, 8.245, 14.727], [5.82, 9.649, 16.394], [7.317, 2.102, 22.186], [9.977, 0.355, 21.084], [3.36, 3.848, 22.566], [5.773, 0.698, 17.536], [8.74, 2.041, 18.463], [5.84, 5.604, 20.796], [6.17, 3.856, 22.612], [0.918, 7.35, 22.612], [4.536, 7.287, 18.928], [8.61, 3.854, 22.552], [5.398, 7.739, 17.05], [3.312, 5.599, 20.61], [5.75, 3.947, 16.996], [0.594, 2.104, 20.801], [6.172, 7.354, 22.61], [8.904, 7.926, 14.838], [5.122, 5.749, 14.956], [10.173, 1.842, 10.901], [8.119, 10.271, 12.758], [1.433, 3.429, 11.719], [7.668, 6.114, 18.89], [8.184, 1.318, 15.482], [7.98, 3.593, 9.772], [9.234, 6.816, 8.486], [2.82, 8.535, 18.676], [3.259, 1.656, 15.159], [9.736, 3.804, 18.949], [2.137, 5.58, 12.123], [6.642, 8.909, 14.708], [0.32, 4.572, 13.641], [0.24, 10.59, 13.054], [4.664, 3.848, 18.896], [9.621, 1.972, 16.652], [1.163, 7.104, 14.117]]}, "run_times": ["melt and quench of 2 cells with the learned potential PET-MAD, 64 runs (162 atoms): 2,382 to 5,534 s each on 4 vCPUs (AMD EPYC, Intel Xeon).", "r²SCAN relaxation, 125 runs (162 atoms): 84 to 815 s each on 16 vCPUs (AMD EPYC, Intel Xeon).", "HSE06 single point, 4 runs (162 atoms): 413 to 590 s each on 16 vCPUs (AMD EPYC)."]}